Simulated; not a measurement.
{"defect": "interstitial O", "place": "6.8 Å into the amorphous In₂O₃ from interface 1, amorphous In₂O₃ under amorphous HfO₂", "stack": "amorphous HfO₂ on amorphous In₂O₃", "series": ["interstitial O in a stack of amorphous HfO₂ on amorphous In₂O₃, by its depth at interface 1, amorphous In₂O₃ under amorphous HfO₂"], "model": "The clean cell has 250 atoms and is 11.0 × 11.0 Å in the plane. It repeats 14 Å of amorphous In₂O₃ and 12 Å of amorphous HfO₂, with no vacuum. The periodic stack has 14 Å of amorphous In₂O₃ and 12 Å of amorphous HfO₂, with two abrupt interfaces and no hydrogen. Both glasses were melted and quenched together, with walls to keep their cations from mixing, on the learned potential NEP89, and then annealed on the learned potential PET-MAD, while a restraint kept the layers from polarising along the normal. This one was chosen from 8 that r²SCAN relaxed, by their energies, gaps, built-in fields and odd coordinations. r²SCAN aged it by keeping whichever of 420 local disturbances lowered it without ordering the glass further, and relaxed its atoms and its period at a fixed area. It is one model of many possible local structures.", "method": "Plane-wave PAW DFT in our DFT code, with waves that fade out about a cutoff of 510 eV and end at 561, the one k-point (¼, ¼, ¼) and 0.01 eV of Gaussian smearing. The meta-GGA r²SCAN and the screened hybrid HSE06 each relaxed all the atoms, at a fixed lattice. The learned potential PET-MAD, which knows no charge, relaxed 76 starts near this site and proposed 32 forms. Rough neutral single points, and then the relaxed states' orbitals, suggested which charges could be stable with the Fermi level between about -0.2 and 2.3 eV on HSE06's scale below. No charge past ±4 was tried, nor past ±2 in a cell that differs from the clean one only by an O atom or an added H. r²SCAN relaxed the likeliest forms, and some that were built by rule, with the charge +2, +1, 0, −1 or −2. In each charge that it held, it also relaxed any new form among the lowest two that another learned potential found from those forms and 32 or more distortions. That search had two rounds, whose starts and forms are counted together, repeats included. The second had more and other distortions, and handed up to twice as many forms to r²SCAN. HSE06 relaxed the lowest of them and further starts, with the charge +2, +1, 0, −1 or −2. Each charge's lowest state was then solved again, in every functional, with a free spin and a search for lower electronic states. A charge counts only if it stays at the defect. Its periodic images are removed by this study's own solution of Komsa and Pasquarello's model, with a Gaussian charge and a fitted dipole between layers of calculated permittivity, lined up at the far atoms. As a check, HSE06 relaxed each state again in a cell of twice the area, without that search. A layer's band edges are calculated apart, in the same functional on a k-mesh, and lined up by the potential at its inner atoms. They are the bulk material's, and lack a thin layer's confinement, though a monolayer's are those of the lone sheet. A crystal's have r²SCAN's shift from spin–orbit coupling, which nothing else has, and a glass's lie in the tails of its bands. No energy has vibrations or temperature.", "known_errors": "Against 10 measured levels of dangling bonds at Si and SiC under SiO₂, HSE06 was 0.58 eV off on average (28% of the gap). That failed our check, as it did no better between like cases than predicting no change. On Si its +1/0 levels were on average 0.31 eV too low (28%), and its 0/−1 levels 0.13 eV too high (12%). On SiC those of a C adatom over a second-layer C, which may not be the measured centre, were 2.01 eV too high (62%). Against 46 measured levels of main-group defects in bulk crystals, placed in the middle of such stacks' channels, HSE06 gave a value for 43, and was 0.13 eV off on average (7% of the gap). That missed our marks, but beat predicting no change between like cases. Against 24 measured levels of transition metals placed likewise, HSE06 was 0.18 eV off on average (13% of the gap). That passed our check. Against 9 measured levels in insulators, which are less surely assigned, HSE06 gave a value for 7, and was 0.54 eV off on average (8% of the insulator's calculated gap), mostly too low. That missed our marks, but beat predicting no change between like cases. Against 36 measured valence offsets at insulators, HSE06 was 0.73 eV off on average (36% of their size), mostly too low. That missed our marks, but beat predicting no change between like cases. HSE06's isotropic hyperfine couplings were a median of 22% from 9 measured ones. That missed our marks, but beat predicting no change between like cases. A 4×4 k-mesh moved r²SCAN's formation energies of seven defects by up to 0.03 eV (about 1%) in a stack on Si that is 12 Å wide, and a Si vacancy's by 0.18 eV (about 5%) in one of 11 Å. The search for forms had one round unless the method says two, and it can miss a lower one, above all in a glass. After one round, a harder search put some charge over 0.1 eV lower in r²SCAN in 18 of 70 random defects, by 0.55 eV on average (19% of those formation energies) and up to 1.3. After two, a third round did so in 8 of 50 others, by 0.47 eV on average (23% of those formation energies) and up to 1.0. A state with fewer than two unpaired electrons had our DFT code's light search for lower electronic states, and its standard one lowered none of 180 such states. In 139 defects, VASP's r²SCAN levels on the same structures differed by 0.02 eV on average (0.8% of the first layer's HSE06 gap).", "notes": ["In HSE06 these atoms have left their sites in the clean stack, by up to 1.6 Å: in charge −1 and −2, O87. The energies and levels of such a charge include that rearrangement.", "In HSE06's charge +1, 0 and −1 the added atom has displaced one of the stack's own, which leaves O79 or O87 as the interstitial. ", "In a cell of twice the area, charge −1 relaxed to other bonds, which is part of its change there.", "A level within about 1 eV of an edge of amorphous In₂O₃ may be that of a carrier which the glass traps by itself, beside the defect.", "In charge +2 it lies 4.3 Å into the amorphous In₂O₃ from interface 1, amorphous In₂O₃ under amorphous HfO₂.", "In charge −1 it lies 1.7 Å into the amorphous In₂O₃ from interface 1, amorphous In₂O₃ under amorphous HfO₂.", "In charge −2 it lies 3.4 Å into the amorphous In₂O₃ from interface 1, amorphous In₂O₃ under amorphous HfO₂.", "At a level outside the gap of amorphous In₂O₃, one of the two charges would in time give its carrier to those bands. It stays at the defect here, since this thin cell's gap is wider or its own atoms hold it."], "conventions": "Edges, levels and orbitals count from each functional's own valence edge of amorphous In₂O₃, where that layer comes nearest to the defect. A formation energy has the Fermi level there, and exchanges atoms with O₂ molecules. Atoms keep their numbers in the clean stack. The near atoms' places count from the defect's centre, with z across the layers. Each is at its periodic image nearest that, so a bond may cross the cell's edge. An IAO charge is an atom's charge in our DFT code's intrinsic atomic orbitals. A distortion includes any shift of whole layers against each other, which so small a cell can exaggerate.", "band_edges_eV": {"HSE06": {"amorphous In₂O₃": {"valence": 0.0, "conduction": 2.04}, "amorphous HfO₂": {"valence": -0.23, "conduction": 5.32}}, "HISS": {"amorphous In₂O₃": {"valence": 0.0, "conduction": 2.96}, "amorphous HfO₂": {"valence": -0.26, "conduction": 6.1}}, "TASK": {"amorphous In₂O₃": {"valence": 0.0, "conduction": 2.02}, "amorphous HfO₂": {"valence": -0.23, "conduction": 5.09}}, "r²SCAN": {"amorphous In₂O₃": {"valence": 0.0, "conduction": 1.12}, "amorphous HfO₂": {"valence": -0.22, "conduction": 4.22}}}, "lowest held charges as the Fermi level rises through the gap of amorphous In₂O₃": {"HSE06": ["+2", "0"], "HISS": ["+2", "0", "−2"], "TASK": ["+2", "0", "−2"], "r²SCAN": ["+2", "0"]}, "charge_transition_levels": [{"charges": "+2/+1", "eV": {"HSE06": 1.86, "HISS": 2.26, "TASK": 0.94, "r²SCAN": 0.89}, "against amorphous In₂O₃": {"in the gap": ["HSE06", "HISS", "TASK", "r²SCAN"]}, "in_HSE06": {"both_charges_can_be_the_lowest": false, "mass_weighted_distortion_angstrom_root_u": 23.3, "note": "The two charges differ in their bonds, so the distortion and any relaxation energy include that rebonding, which may have a barrier.", "from the edges of amorphous In₂O₃, eV": {"over_valence": 1.86, "under_conduction": 0.18}, "from the edges of amorphous HfO₂, eV": {"over_valence": 2.09, "under_conduction": 3.46}, "eV in a cell of twice the area": 1.88}}, {"charges": "+2/0", "eV": {"HISS": 1.91, "TASK": 0.64, "r²SCAN": 0.68}, "against amorphous In₂O₃": {"in the gap": ["HSE06", "HISS", "TASK", "r²SCAN"]}, "in_HSE06": {"both_charges_can_be_the_lowest": true, "mass_weighted_distortion_angstrom_root_u": 20.1, "note": "The two charges differ in their bonds, so the distortion and any relaxation energy include that rebonding, which may have a barrier.", "from the edges of amorphous In₂O₃, eV": {"under_conduction": 0.54}, "from the edges of amorphous HfO₂, eV": {"over_valence": 1.73, "under_conduction": 3.82}, "eV in a cell of twice the area": 1.47}}, {"charges": "+1/0", "eV": {"HSE06": 1.14, "HISS": 1.57, "TASK": 0.34, "r²SCAN": 0.47}, "against amorphous In₂O₃": {"in the gap": ["HSE06", "HISS", "TASK", "r²SCAN"]}, "in_HSE06": {"both_charges_can_be_the_lowest": false, "mass_weighted_distortion_angstrom_root_u": 12.2, "note": "The two charges differ in their bonds, so the distortion and any relaxation energy include that rebonding, which may have a barrier.", "from the edges of amorphous In₂O₃, eV": {"over_valence": 1.14, "under_conduction": 0.9}, "from the edges of amorphous HfO₂, eV": {"over_valence": 1.37, "under_conduction": 4.18}, "at the fixed atoms of charge +1": {"vertical_level_eV": 2.75, "relaxation_energy_eV": 1.61}, "eV in a cell of twice the area": 1.07}}, {"charges": "0/−1", "against amorphous In₂O₃": {"over the conduction edge": ["HSE06", "HISS", "r²SCAN"], "in the gap": ["TASK"]}, "in_HSE06": {"both_charges_can_be_the_lowest": false, "mass_weighted_distortion_angstrom_root_u": 22.8, "note": "The two charges differ in their bonds, so the distortion and any relaxation energy include that rebonding, which may have a barrier.", "from the edges of amorphous In₂O₃, eV": {"under_conduction": -0.88}, "from the edges of amorphous HfO₂, eV": {"over_valence": 3.15, "under_conduction": 2.41}, "at the fixed atoms of charge −1": {"vertical_level_eV": 0.07, "relaxation_energy_eV": 2.84}, "eV in a cell of twice the area": 2.98}}, {"charges": "0/−2", "eV": {"HSE06": 2.17, "HISS": 2.67, "TASK": 1.25, "r²SCAN": 1.34}, "against amorphous In₂O₃": {"over the conduction edge": ["HSE06", "r²SCAN"], "in the gap": ["HISS", "TASK"]}, "in_HSE06": {"both_charges_can_be_the_lowest": true, "mass_weighted_distortion_angstrom_root_u": 24.0, "note": "The two charges differ in their bonds, so the distortion and any relaxation energy include that rebonding, which may have a barrier.", "from the edges of amorphous In₂O₃, eV": {"over_valence": 2.17, "under_conduction": -0.13}, "from the edges of amorphous HfO₂, eV": {"over_valence": 2.4, "under_conduction": 3.15}, "eV in a cell of twice the area": 2.22}}, {"charges": "−1/−2", "eV": {"HSE06": 1.42, "HISS": 1.82, "r²SCAN": 0.83}, "against amorphous In₂O₃": {"in the gap": ["HSE06", "HISS", "TASK", "r²SCAN"]}, "in_HSE06": {"both_charges_can_be_the_lowest": false, "mass_weighted_distortion_angstrom_root_u": 6.9, "note": "The two charges differ in their bonds, so the distortion and any relaxation energy include that rebonding, which may have a barrier.", "from the edges of amorphous In₂O₃, eV": {"over_valence": 1.42, "under_conduction": 0.62}, "from the edges of amorphous HfO₂, eV": {"over_valence": 1.65, "under_conduction": 3.9}, "at the fixed atoms of charge −1": {"vertical_level_eV": 3.04, "relaxation_energy_eV": 1.62}, "at the fixed atoms of charge −2": {"vertical_level_eV": 0.34, "relaxation_energy_eV": 1.07}, "eV in a cell of twice the area": 1.45}}], "U = E(q+1) + E(q−1) − 2E(q), in eV, by q": {"+1": {"HSE06": -0.72, "HISS": -0.69, "TASK": -0.6, "r²SCAN": -0.41}}, "charge_states": [{"charge": "+2", "formation_energy_eV": {"HSE06": -2.14, "HISS": -3.14, "r²SCAN": -0.63}, "in_HSE06": {"net_spin_moment_mu_B": 0, "atoms": [{"atom": "O251", "bonds_angstrom": {"O57": 1.394, "O64": 1.415, "In46": 2.457}, "bond_angles_degrees": [103.9, 105.4, 105.9], "iao_charge": 0.01}, {"atom": "In13", "bonds_angstrom": {"O60": 2.052, "O185": 2.058, "O84": 2.083, "O56": 2.102, "O174": 2.21}, "iao_charge": 1.19, "iao_charge_in_the_clean_stack": 1.19}, {"atom": "O90", "bonds_angstrom": {"In38": 2.092, "In1": 2.132, "Hf146": 2.217}, "bond_angles_degrees": [104.7, 105.3, 108.1], "iao_charge": -0.83, "iao_charge_in_the_clean_stack": -0.81}, {"atom": "In46", "bonds_angstrom": {"O97": 2.098, "O120": 2.106, "O226": 2.112, "O225": 2.2, "O220": 2.218, "O251": 2.457}, "iao_charge": 1.24, "iao_charge_in_the_clean_stack": 1.23}, {"atom": "O57", "bonds_angstrom": {"O251": 1.394, "In8": 2.139, "In1": 2.229}, "bond_angles_degrees": [106.1, 115.3, 124.2], "iao_charge": -0.41, "iao_charge_in_the_clean_stack": -0.85}, {"atom": "O64", "bonds_angstrom": {"O251": 1.415, "In15": 2.205, "In48": 2.238}, "bond_angles_degrees": [100.4, 105.4, 145.6], "iao_charge": -0.41, "iao_charge_in_the_clean_stack": -0.84}], "new_bonds_angstrom": {"In2–O216": 2.48, "In13–O174": 2.21, "In46–O220": 2.22, "In46–O251": 2.46, "O64–O251": 1.41}, "broken_bonds_angstrom": {"In13–O90": 2.89, "In46–O57": 3.14, "In46–O64": 3.12}, "largest_move_of_a_host_atom_angstrom": {"within 5 Å": 1.09, "beyond": 0.53}, "included_correction_for_periodic_images_eV": 0.17, "near_atoms_angstrom": {"O57": [0.0, -0.17, -0.43], "O251": [-0.03, 1.22, -0.3], "In1": [1.01, -1.55, 1.0], "In8": [-1.89, -1.07, -0.89], "O64": [-0.44, 1.71, -1.56], "O225": [2.28, 0.34], "O91": [-0.15, -0.7, 2.61], "O115": [-1.07, -2.59, 0.45], "O112": [-2.6, -0.15, 1.12], "O97": [2.22, 0.69, -1.84], "In46": [2.32, 1.92, -0.14], "In48": [0.5, 0.35, -3.06], "O79": [-0.77, -1.4, -2.69], "O70": [2.09, -2.25, -0.73], "In17": [0.85, 1.13, 2.86], "O120": [1.15, 2.8, 1.37], "O96": [-3.19, 0.75, -1.52], "In15": [-2.28, 2.79], "O90": [1.73, -2.67, 2.66], "O226": [2.39, 3.35], "Hf146": [0.79, -1.73, 4.43], "O60": [-1.09, -2.77, 3.86], "O220": [3.94, 2.88, 1.04], "In38": [3.78, -2.3, 2.86], "O84": [-1.36, -5.17], "O185": [0.79, 4.63, 3.23], "In13": [-0.21, -4.61, 3.58], "O56": [1.12, -3.83, 5.01], "O174": [-1.62, 4.97, 4.52]}}, "change of HSE06's formation energy in a cell of twice the area, eV": 0.02, "higher_forms_without_the_electronic_search": {"HSE06": [{"eV_higher": 0.14, "net_spin_moment_mu_B": 0, "new_bonds_angstrom": {"In2–O216": 2.35, "In4–O57": 2.13, "In8–O251": 2.12, "In13–O174": 2.22, "In46–O220": 2.2, "In48–O57": 2.13, "O57–O79": 1.46, "O64–O251": 1.46}, "broken_bonds_angstrom": {"In1–O57": 3.54, "In4–O79": 3.02, "In12–O220": 2.85, "In13–O90": 2.8, "In46–O57": 4.38, "In46–O64": 2.63, "In48–O79": 3.0}}], "r²SCAN": [{"eV_higher": 0.2, "net_spin_moment_mu_B": 0, "new_bonds_angstrom": {"In2–O216": 2.33, "In4–O57": 2.14, "In8–O251": 2.14, "In13–O174": 2.32, "In46–O220": 2.24, "In48–O57": 2.15, "Hf138–O215": 2.61}, "broken_bonds_angstrom": {"In1–O57": 3.49, "In4–O79": 3.01, "In12–O220": 2.77, "In13–O90": 2.56, "In33–O184": 2.83, "In46–O57": 4.35, "In48–O79": 3.05}}, {"eV_higher": 0.29, "net_spin_moment_mu_B": 0, "new_bonds_angstrom": {"In1–O251": 2.08, "In2–O216": 2.41, "In4–O57": 2.15, "In8–O64": 2.25, "In8–O251": 2.23, "In13–O174": 2.24, "In17–O251": 2.36, "In46–O251": 2.13, "In48–O57": 2.16, "In48–O122": 2.35, "O57–O79": 1.51, "O126–O225": 1.49}, "broken_bonds_angstrom": {"In1–O225": 2.8, "In4–O79": 3.1, "In8–O239": 3.03, "In13–O90": 2.61, "In17–O126": 2.81, "In46–O57": 3.74, "In48–O79": 2.94, "O129–Hf131": 2.99}}, {"eV_higher": 0.52, "net_spin_moment_mu_B": 0, "new_bonds_angstrom": {"In1–O251": 2.26, "In2–O216": 2.32, "In13–O174": 2.37, "In46–O220": 2.31, "In46–O251": 2.35, "O57–O64": 1.47, "O57–O251": 1.41}, "broken_bonds_angstrom": {"In1–O57": 3.36, "In2–O79": 2.88, "In46–O57": 3.18, "In46–O64": 3.01}}, {"eV_higher": 0.99, "net_spin_moment_mu_B": 0, "new_bonds_angstrom": {"In2–O216": 2.32, "In13–O174": 2.31, "In15–O251": 2.24, "In46–O220": 2.27, "O57–O64": 1.48, "O57–O251": 1.41}, "broken_bonds_angstrom": {"In1–O57": 3.2, "In2–O79": 2.88, "In8–O57": 2.52, "In13–O90": 2.55, "In46–O57": 2.61, "In46–O64": 3.07}}, {"eV_higher": 1.46, "net_spin_moment_mu_B": 0, "new_bonds_angstrom": {"In2–O216": 2.41, "In13–O174": 2.27, "In46–O220": 2.17, "In50–O64": 2.33, "O57–O251": 1.29, "Hf138–O215": 2.63}, "broken_bonds_angstrom": {"In13–O90": 2.66, "In15–O111": 2.69, "In19–O125": 2.6, "In39–O97": 2.92, "In46–O57": 3.09, "In46–O64": 3.55}}, {"eV_higher": 2.02, "net_spin_moment_mu_B": 0, "new_bonds_angstrom": {"In13–O174": 2.26, "In17–O251": 2.09, "In29–O251": 2.22, "O91–O251": 1.37}, "broken_bonds_angstrom": {"In13–O90": 2.8, "In17–O91": 2.75}}, {"eV_higher": 2.17, "net_spin_moment_mu_B": 0, "new_bonds_angstrom": {"In8–O251": 2.27, "In13–O174": 2.32, "In18–O251": 2.19, "In29–O107": 2.31, "In44–O251": 2.3, "O112–O251": 1.36}, "broken_bonds_angstrom": {"In8–O112": 3.03, "In18–O112": 2.94, "In44–O112": 3.19}}]}}, {"charge": "+1", "formation_energy_eV": {"HSE06": -0.29, "HISS": -0.89, "r²SCAN": 0.26}, "in_HSE06": {"net_spin_moment_mu_B": 1, "atoms": [{"atom": "O251", "bonds_angstrom": {"In1": 2.074, "In46": 2.112, "In8": 2.132, "In17": 2.455}, "bond_angles_degrees": [92.1, 94.2, 101.1, 106.0, 131.4, 137.2], "iao_charge": -0.83}, {"atom": "O225", "bonds_angstrom": {"In21": 2.162, "In17": 2.205}, "bond_angles_degrees": [116.6], "iao_charge": -0.59, "iao_charge_in_the_clean_stack": -0.82}, {"atom": "O126", "bonds_angstrom": {"Hf146": 2.049, "Hf156": 2.275, "In38": 2.309}, "bond_angles_degrees": [99.2, 126.2, 127.3], "iao_charge": -0.66, "iao_charge_in_the_clean_stack": -0.77}, {"atom": "In1", "bonds_angstrom": {"O251": 2.074, "O90": 2.117, "O115": 2.177, "O70": 2.185, "O91": 2.34}, "iao_charge": 1.22, "iao_charge_in_the_clean_stack": 1.2}, {"atom": "O57", "bonds_angstrom": {"O79": 1.467, "In4": 2.138, "In48": 2.143, "In8": 2.282}, "bond_angles_degrees": [70.3, 100.2, 105.6, 114.8, 117.4, 138.3], "iao_charge": -0.43, "iao_charge_in_the_clean_stack": -0.85}, {"atom": "In4", "bonds_angstrom": {"O66": 2.084, "O85": 2.109, "O57": 2.138, "O86": 2.173, "O69": 2.228, "O70": 2.261}, "iao_charge": 1.23, "iao_charge_in_the_clean_stack": 1.22}, {"atom": "O79", "bonds_angstrom": {"O57": 1.467, "In8": 2.259, "In2": 2.278}, "bond_angles_degrees": [72.0, 116.3, 131.4], "iao_charge": -0.45, "iao_charge_in_the_clean_stack": -0.79}, {"atom": "In8", "bonds_angstrom": {"O251": 2.132, "O112": 2.154, "O79": 2.259, "O64": 2.274, "O57": 2.282, "O96": 2.317, "O115": 2.425}, "iao_charge": 1.27, "iao_charge_in_the_clean_stack": 1.21}], "new_bonds_angstrom": {"In1–O251": 2.07, "In2–O216": 2.49, "In4–O57": 2.14, "In8–O64": 2.27, "In8–O251": 2.13, "In13–O174": 2.36, "In17–O251": 2.46, "In46–O251": 2.11, "In48–O57": 2.14, "In48–O122": 2.36, "O57–O79": 1.47}, "broken_bonds_angstrom": {"In1–O57": 3.55, "In4–O79": 3.1, "In8–O239": 3.06, "In46–O57": 3.73, "In46–O225": 3.44}, "largest_move_of_a_host_atom_angstrom": {"within 5 Å": 2.5, "beyond": 0.29}, "hirshfeld_spins": {"O225": 0.57, "O126": 0.36}, "hyperfine_couplings_MHz": [{"atom": "O225", "isotope": "O-17", "isotropic": -71.4, "principal_values": [-264.7, 24.3, 26.2]}, {"atom": "O126", "isotope": "O-17", "isotropic": -87.3, "principal_values": [-215.2, -24.1, -22.5]}, {"atom": "O104", "isotope": "O-17", "isotropic": -5.6, "principal_values": [-11.2, -2.9, -2.8]}, {"atom": "O55", "isotope": "O-17", "isotropic": -2.9, "principal_values": [-8.2, -0.3, -0.1]}], "included_correction_for_periodic_images_eV": 0.04, "near_atoms_angstrom": {"O251": [0.35, 0.12, 0.43], "In8": [-1.44, -0.32, -0.63], "In46": [1.22, 1.77, -0.56], "In1": [0.94, -1.77, 1.03], "O64": [-0.6, 1.55, -1.62], "O57": [-0.17, -1.22, -2.3], "O115": [-1.05, -2.44, 0.47], "O112": [-2.51, -0.06, 1.22], "In17": [0.73, 1.04, 2.68], "O97": [2.13, 0.61, -2.0], "O91": [-0.13, -0.81, 2.87], "O120": [1.19, 2.67, 1.28], "O70": [2.18, -2.26, -0.71], "O225": [2.53, -0.06, 2.05], "O79": [-1.59, -2.62], "In48": [0.45, 0.56, -3.31], "O96": [-3.26, 0.87, -1.42], "In4": [1.11, -2.59], "O90": [-2.93, 2.69], "O85": [-0.23, -4.28, -1.71], "O126": [2.36, -0.62, 4.12], "O66": [2.51, -1.87, -3.74], "In21": [4.37, 1.07, 1.95], "Hf146": [0.75, -1.84, 4.49], "In38": [3.69, -2.1, 2.95], "In2": [-2.25, -0.67, -4.67], "O86": [2.57, -4.52, -2.48], "O69": [0.35, -3.93, -4.42], "Hf156": [3.08, 1.12, 5.39]}}, "change of HSE06's formation energy in a cell of twice the area, eV": 0.05, "higher_forms_without_the_electronic_search": {"HSE06": [{"eV_higher": 0.12, "net_spin_moment_mu_B": 1, "new_bonds_angstrom": {"In1–O251": 2.21, "In2–O216": 2.38, "In4–O57": 2.13, "In8–O251": 2.09, "In13–O174": 2.22, "In46–O251": 2.2, "In48–O57": 2.13, "O57–O79": 1.46}, "broken_bonds_angstrom": {"In1–O57": 3.55, "In4–O79": 3.05, "In13–O90": 2.87, "In46–O57": 3.97, "In48–O79": 2.98}}], "r²SCAN": [{"eV_higher": 0.11, "net_spin_moment_mu_B": 1, "new_bonds_angstrom": {"In1–O251": 2.21, "In2–O216": 2.37, "In4–O57": 2.15, "In8–O251": 2.11, "In13–O174": 2.32, "In46–O251": 2.21, "In48–O57": 2.15}, "broken_bonds_angstrom": {"In1–O57": 3.52, "In4–O79": 3.04, "In13–O90": 2.61, "In46–O57": 3.96, "In48–O79": 3.04}}, {"eV_higher": 0.22, "net_spin_moment_mu_B": 1, "new_bonds_angstrom": {"In2–O216": 2.44, "In13–O174": 2.26}, "broken_bonds_angstrom": {"In13–O90": 2.74, "In46–O57": 2.75}}, {"eV_higher": 0.41, "net_spin_moment_mu_B": 1, "new_bonds_angstrom": {"In1–O251": 2.28, "In2–O216": 2.38, "In13–O174": 2.28, "In15–O57": 2.44, "In46–O220": 2.21, "In46–O251": 2.49, "In50–O64": 2.29, "O57–O251": 1.32}, "broken_bonds_angstrom": {"In1–O57": 3.24, "In2–O79": 2.82, "In13–O90": 2.65, "In15–O111": 2.69, "In33–O184": 2.79, "In46–O57": 3.41, "In46–O64": 3.49}}, {"eV_higher": 0.86, "net_spin_moment_mu_B": 1, "new_bonds_angstrom": {"In13–O174": 2.27, "In17–O251": 2.12, "In29–O251": 2.25, "O91–O251": 1.34}, "broken_bonds_angstrom": {"In13–O90": 2.75, "In17–O91": 2.75}}, {"eV_higher": 0.93, "net_spin_moment_mu_B": 1, "new_bonds_angstrom": {"In8–O251": 2.25, "In13–O174": 2.33, "In18–O251": 2.18, "In29–O107": 2.31, "In44–O251": 2.29, "O112–O251": 1.37}, "broken_bonds_angstrom": {"In8–O112": 3.07, "In18–O112": 2.88, "In44–O112": 3.18}}]}}, {"charge": "0", "formation_energy_eV": {"HSE06": 0.85, "HISS": 0.68, "r²SCAN": 0.73}, "in_HSE06": {"net_spin_moment_mu_B": 0, "atoms": [{"atom": "O251", "bonds_angstrom": {"In8": 2.047, "In1": 2.054, "In46": 2.127}, "bond_angles_degrees": [104.2, 111.1, 141.5], "iao_charge": -0.84}, {"atom": "In1", "bonds_angstrom": {"O251": 2.054, "O90": 2.177, "O70": 2.208, "O91": 2.269, "O225": 2.32, "O115": 2.348}, "iao_charge": 1.21, "iao_charge_in_the_clean_stack": 1.2}, {"atom": "O57", "bonds_angstrom": {"O79": 1.453, "In4": 2.126, "In48": 2.136}, "bond_angles_degrees": [111.9, 114.6, 124.0], "iao_charge": -0.43, "iao_charge_in_the_clean_stack": -0.85}, {"atom": "In4", "bonds_angstrom": {"O66": 2.095, "O85": 2.105, "O57": 2.126, "O86": 2.164, "O69": 2.24, "O70": 2.25}, "iao_charge": 1.23, "iao_charge_in_the_clean_stack": 1.22}, {"atom": "O79", "bonds_angstrom": {"O57": 1.453, "In8": 2.194, "In2": 2.258}, "bond_angles_degrees": [82.1, 112.5, 134.0], "iao_charge": -0.44, "iao_charge_in_the_clean_stack": -0.79}, {"atom": "In46", "bonds_angstrom": {"O120": 2.061, "O97": 2.072, "O251": 2.127, "O64": 2.171, "O226": 2.243, "O225": 2.418}, "iao_charge": 1.23, "iao_charge_in_the_clean_stack": 1.23}, {"atom": "In48", "bonds_angstrom": {"O64": 2.083, "O67": 2.084, "O125": 2.117, "O97": 2.136, "O57": 2.136}, "iao_charge": 1.24, "iao_charge_in_the_clean_stack": 1.23}], "new_bonds_angstrom": {"In1–O251": 2.05, "In2–O216": 2.46, "In4–O57": 2.13, "In8–O251": 2.05, "In46–O251": 2.13, "In48–O57": 2.14, "O57–O79": 1.45}, "broken_bonds_angstrom": {"In1–O57": 3.64, "In4–O79": 3.03, "In46–O57": 3.85, "In48–O79": 3.0}, "largest_move_of_a_host_atom_angstrom": {"within 5 Å": 2.69, "beyond": 0.27}, "localised_orbitals": [{"eV": 0.06, "spin": "both", "filling": 1.0, "share_on_the_near_atoms": 0.63, "largest_shares": {"O64": 0.26, "O251": 0.21, "O226": 0.08, "O220": 0.06}}], "included_correction_for_periodic_images_eV": 0.0, "near_atoms_angstrom": {"O251": [0.0, 0.0, 0.0], "In8": [-1.73, -0.86, -0.68], "In1": [-1.53, 0.96], "In46": [1.31, 1.63, -0.39], "O225": [2.28, 0.34, 1.42], "O64": [-0.3, 2.05, -1.77], "O57": [-0.12, -1.26, -2.5], "O115": [-1.07, -2.59, 0.51], "O91": [-0.15, -0.74, 2.77], "O112": [-2.6, -0.16, 1.25], "O97": [2.2, 0.61, -1.96], "In17": [0.83, 1.1, 2.82], "O120": [1.08, 2.76, 1.32], "O70": [2.2, -2.27, -0.72], "In48": [0.44, 0.69, -3.17], "O79": [-1.52, -1.54, -2.76], "O96": [-3.13, 0.8, -1.45], "In4": [1.15, -2.96, -2.59], "O90": [1.61, -2.8, 2.61], "O226": [2.29, 3.26, -1.57], "O85": [-0.18, -4.34, -1.72], "O67": [-1.16, 1.12, -4.43], "O66": [2.53, -1.9, -3.75], "O125": [1.96, 1.19, -4.56], "In2": [-2.21, -0.73, -4.75], "O86": [2.62, -4.55, -2.51], "O69": [0.38, -3.95, -4.44]}}, "change of HSE06's formation energy in a cell of twice the area, eV": -0.02, "higher_forms_without_the_electronic_search": {"HSE06": [{"eV_higher": 0.11, "net_spin_moment_mu_B": 0, "new_bonds_angstrom": {"In1–O251": 2.07, "In4–O57": 2.14, "In8–O64": 2.39, "In8–O251": 2.07, "In13–O174": 2.49, "In38–O225": 2.47, "In46–O251": 2.09, "In48–O57": 2.14, "O57–O79": 1.47}, "broken_bonds_angstrom": {"In4–O79": 3.09, "In8–O239": 2.99, "In46–O57": 3.74, "In46–O225": 3.23, "In48–O79": 2.92}}], "r²SCAN": [{"eV_higher": 0.09, "net_spin_moment_mu_B": 0, "new_bonds_angstrom": {"In1–O251": 2.08, "In4–O57": 2.15, "In8–O64": 2.43, "In8–O251": 2.09, "In38–O225": 2.42, "In46–O251": 2.09, "In48–O57": 2.15, "In48–O122": 2.42}, "broken_bonds_angstrom": {"In1–O57": 3.58, "In4–O79": 3.08, "In8–O239": 2.94, "In46–O57": 3.74, "In46–O225": 3.25, "In48–O79": 2.97}}, {"eV_higher": 0.35, "net_spin_moment_mu_B": 0, "new_bonds_angstrom": {"In46–O251": 2.22, "O57–O251": 1.48}, "broken_bonds_angstrom": {"In15–O111": 2.7}}, {"eV_higher": 0.39, "net_spin_moment_mu_B": 0, "new_bonds_angstrom": {"In15–O251": 2.41, "In46–O220": 2.4, "In46–O251": 2.31, "In50–O64": 2.22, "O57–O251": 1.46}, "broken_bonds_angstrom": {"In12–O220": 2.52, "In15–O111": 3.08, "In46–O57": 2.9, "In46–O64": 3.21}}, {"eV_higher": 0.69, "net_spin_moment_mu_B": 0, "new_bonds_angstrom": {"In13–O174": 2.29, "In17–O251": 2.03, "In29–O251": 2.15, "O91–O251": 1.44}, "broken_bonds_angstrom": {"In13–O90": 2.7, "In17–O91": 2.73}}, {"eV_higher": 1.08, "net_spin_moment_mu_B": 0, "new_bonds_angstrom": {"In8–O251": 2.2, "In13–O174": 2.45, "In18–O251": 2.11, "In44–O251": 2.21, "O112–O251": 1.46}, "broken_bonds_angstrom": {"In8–O112": 3.03, "In17–O126": 2.74, "In18–O112": 2.87, "In44–O112": 3.13}}, {"eV_higher": 1.48, "net_spin_moment_mu_B": 2}]}}, {"charge": "−1", "in_HSE06": {"net_spin_moment_mu_B": 1, "atoms": [{"atom": "O251", "bonds_angstrom": {"In15": 2.019, "In47": 2.076, "In29": 2.129}, "bond_angles_degrees": [95.9, 106.1, 138.7], "iao_charge": -0.83}, {"atom": "O107", "bonds_angstrom": {"In24": 2.16, "Hf139": 2.163, "In12": 2.222}, "bond_angles_degrees": [103.5, 119.4, 123.8], "iao_charge": -0.62, "iao_charge_in_the_clean_stack": -0.81}, {"atom": "O87", "bonds_angstrom": {"In12": 2.157, "In24": 2.169, "In29": 2.25, "In47": 2.381}, "bond_angles_degrees": [84.8, 96.4, 97.1, 105.3, 125.5, 151.4], "iao_charge": -0.7, "iao_charge_in_the_clean_stack": -0.82}, {"atom": "In15", "bonds_angstrom": {"O251": 2.019, "O64": 2.104, "O127": 2.111, "O88": 2.263, "O111": 2.287, "O96": 2.348}, "iao_charge": 1.19, "iao_charge_in_the_clean_stack": 1.22}, {"atom": "In24", "bonds_angstrom": {"O202": 2.108, "O107": 2.16, "O87": 2.169, "O84": 2.223, "O68": 2.227, "O174": 2.3}, "iao_charge": 1.22, "iao_charge_in_the_clean_stack": 1.22}, {"atom": "O61", "bonds_angstrom": {"In5": 2.15, "In7": 2.255, "In12": 2.286, "In51": 2.324}, "bond_angles_degrees": [90.9, 97.2, 102.2, 105.5, 116.5, 139.1], "iao_charge": -0.82, "iao_charge_in_the_clean_stack": -0.83}, {"atom": "In46", "bonds_angstrom": {"O120": 2.05, "O57": 2.093, "O97": 2.103, "O64": 2.103, "O226": 2.193}, "iao_charge": 1.24, "iao_charge_in_the_clean_stack": 1.23}, {"atom": "O225", "bonds_angstrom": {"In21": 2.128, "In17": 2.129, "In1": 2.255}, "bond_angles_degrees": [90.5, 113.3, 155.3], "iao_charge": -0.84, "iao_charge_in_the_clean_stack": -0.82}], "new_bonds_angstrom": {"In15–O251": 2.02, "In24–O87": 2.17, "In29–O251": 2.13, "In47–O251": 2.08, "In48–O122": 2.36, "In51–O61": 2.32}, "broken_bonds_angstrom": {"In15–O87": 3.77, "In24–O61": 3.1, "In46–O225": 3.03, "In51–O83": 2.79, "O129–Hf147": 2.93}, "largest_move_of_a_host_atom_angstrom": {"within 5 Å": 1.63, "beyond": 0.49}, "hirshfeld_spins": {"O107": 0.5, "O87": 0.39}, "hyperfine_couplings_MHz": [{"atom": "O107", "isotope": "O-17", "isotropic": -36.8, "principal_values": [-211.5, 49.1, 51.9]}, {"atom": "O87", "isotope": "O-17", "isotropic": -40.8, "principal_values": [-178.3, 27.4, 28.6]}, {"atom": "In47", "isotope": "In-115", "isotropic": -146.4, "principal_values": [-151.1, -148.9, -139.3]}, {"atom": "O237", "isotope": "O-17", "isotropic": -16.8, "principal_values": [-38.7, -6.0, -5.8]}], "localised_orbitals": [{"eV": 0.09, "spin": "up", "filling": 1.0, "share_on_the_near_atoms": 0.53, "largest_shares": {"O251": 0.23, "O57": 0.09, "O87": 0.07, "O126": 0.06}}, {"eV": 0.26, "spin": "down", "filling": 1.0, "share_on_the_near_atoms": 0.68, "largest_shares": {"O251": 0.35, "O87": 0.11, "O57": 0.08, "O107": 0.07}}], "included_correction_for_periodic_images_eV": 0.03, "near_atoms_angstrom": {"O57": [0.16, -0.1, -0.16], "In8": [-1.64, -0.89, -0.75], "In1": [0.99], "In46": [1.09, 1.73, -0.58], "O251": [-1.62, 2.12, 0.74], "O91": [-0.12, -0.8, 2.74], "O115": [-1.04, -2.64, 0.46], "O112": [-2.61, -0.33, 1.17], "O225": [2.42, 0.06, 1.56], "O64": [-0.32, 1.98, -2.12], "In17": [0.9, 1.01, 2.71], "O97": [2.15, 0.66, -2.04], "O79": [-0.77, -1.3, -2.7], "O120": [1.18, 2.64, 1.25], "O70": [2.11, -2.24, -0.78], "In48": [0.44, 0.42, -3.32], "O96": [-3.08, 0.59, -1.65], "In15": [-2.07, 2.65, -1.16], "In29": [-2.63, 1.46, 2.49], "In47": [-0.72, 3.77, 1.61], "O226": [2.21, 3.33, -1.57], "O88": [-0.84, 4.44, -0.51], "In21": [4.34, 0.96, 1.8], "In7": [-4.62, -0.17], "O87": [-2.98, 3.68, 2.35], "O127": [-2.77, 3.49, -2.97], "O111": [-4.31, 3.05, -0.95], "O202": [-3.53, -3.53, 2.27], "O84": [-1.31, -5.17, 1.87], "In12": [-4.72, 3.56, 1.07], "In5": [-4.82, -3.68, 0.73], "O61": [-3.81, 5.49, 0.23], "O174": [-1.52, 4.82, 4.72], "In24": [-3.05, -5.34, 3.24], "In51": [-4.53, 4.94, -1.91], "O68": [-3.42, -4.11, 5.06], "O107": [-4.94, 4.63, 3.01], "Hf139": [5.02, 3.66, 4.64]}}, "change of HSE06's formation energy in a cell of twice the area, eV": 0.04, "higher_forms_without_the_electronic_search": {"r²SCAN": [{"eV_higher": 0.18, "net_spin_moment_mu_B": 1, "new_bonds_angstrom": {"In15–O251": 2.21, "In46–O251": 2.23, "In50–O64": 2.43}}]}}, {"charge": "−2", "formation_energy_eV": {"HSE06": 5.18, "HISS": 6.01, "r²SCAN": 3.4}, "in_HSE06": {"net_spin_moment_mu_B": 0, "atoms": [{"atom": "O251", "bonds_angstrom": {"In15": 2.031, "In47": 2.126, "In29": 2.325, "In46": 2.428}, "bond_angles_degrees": [86.2, 90.4, 94.0, 102.6, 121.2, 147.7], "iao_charge": -0.83}, {"atom": "In2", "bonds_angstrom": {"O67": 2.054, "O223": 2.06, "O54": 2.088, "O79": 2.261, "O73": 2.316}, "iao_charge": 1.24, "iao_charge_in_the_clean_stack": 1.25}, {"atom": "O122", "bonds_angstrom": {"In22": 2.118, "In27": 2.121, "In28": 2.244, "In48": 2.31}, "bond_angles_degrees": [89.2, 93.4, 93.7, 99.2, 118.4, 146.0], "iao_charge": -0.85, "iao_charge_in_the_clean_stack": -0.85}, {"atom": "In15", "bonds_angstrom": {"O251": 2.031, "O127": 2.117, "O64": 2.145, "O111": 2.224, "O88": 2.265, "O96": 2.358}, "iao_charge": 1.18, "iao_charge_in_the_clean_stack": 1.22}, {"atom": "O87", "bonds_angstrom": {"In47": 2.134, "In12": 2.136, "In29": 2.168, "In24": 2.221}, "bond_angles_degrees": [90.1, 95.1, 98.4, 101.8, 138.0, 144.0], "iao_charge": -0.85, "iao_charge_in_the_clean_stack": -0.82}, {"atom": "In24", "bonds_angstrom": {"O107": 2.078, "O202": 2.15, "O87": 2.221, "O84": 2.224, "O174": 2.281, "O68": 2.378}, "iao_charge": 1.22, "iao_charge_in_the_clean_stack": 1.22}, {"atom": "O61", "bonds_angstrom": {"In5": 2.149, "In7": 2.239, "In51": 2.273, "In12": 2.302}, "bond_angles_degrees": [92.5, 98.5, 102.5, 107.0, 115.7, 136.6], "iao_charge": -0.82, "iao_charge_in_the_clean_stack": -0.83}, {"atom": "In39", "bonds_angstrom": {"O226": 2.047, "O117": 2.127, "O58": 2.151, "O97": 2.217, "O125": 2.253}, "iao_charge": 1.26, "iao_charge_in_the_clean_stack": 1.26}], "new_bonds_angstrom": {"In15–O251": 2.03, "In24–O87": 2.22, "In29–O251": 2.32, "In38–O225": 2.4, "In46–O251": 2.43, "In47–O251": 2.13, "In48–O122": 2.31, "In51–O61": 2.27}, "broken_bonds_angstrom": {"In2–O122": 2.61, "In15–O87": 3.47, "In24–O61": 3.02, "In39–O109": 2.7, "In46–O225": 3.41, "In51–O83": 2.9, "O129–Hf147": 3.02}, "largest_move_of_a_host_atom_angstrom": {"within 5 Å": 1.34, "beyond": 0.56}, "included_correction_for_periodic_images_eV": 0.12, "near_atoms_angstrom": {"O57": [0.26, -0.24, -0.27], "In8": [-1.61, -0.89, -0.75], "In46": [0.9, 1.72, -0.58], "In1": [0.97, 0.99], "O251": [-1.24, 0.56], "O91": [-0.11, -0.83, 2.71], "O112": [-2.57, -0.34, 1.15], "O115": [-1.06, -2.65, 0.45], "O97": [2.11, 0.66, -2.03], "O64": [-0.38, 1.97, -2.25], "O225": [2.56, -0.23, 1.68], "In17": [1.01, 0.91, 2.75], "O120": [1.34, 2.49, 1.3], "O79": [-0.81, -2.73], "O70": [2.11, -2.3, -0.79], "In48": [0.44, 0.36, -3.35], "O96": [-3.08, 0.56, -1.66], "In15": [-2.09, 2.64, -1.14], "In29": [-2.52, 1.45, 2.44], "In47": [-0.68, 3.72, 1.57], "O226": [2.12, 3.3, -1.54], "O88": [-0.85, 4.43, -0.51], "O67": [-1.23, 1.03, -4.6], "In39": [3.1, 2.35, -3.07], "In7": [-1.79, -4.63, -0.15], "In2": [-2.25, -0.74, -4.37], "O87": [-2.74, 2.14], "O125": [1.93, 1.25, -4.65], "O111": [-4.26, 3.03, -0.9], "O127": [-2.78, 3.49, -2.95], "O122": [0.2, -0.87, -5.29], "O202": [-3.52, -3.57, 2.3], "O84": [-1.29, -5.15, 1.86], "O117": [4.75, -3.0], "O223": [-3.86, -1.93, -3.89], "In12": [-4.65, 3.57, 1.18], "In27": [2.29, -0.74, -5.59], "In5": [-4.84, -3.69, 0.78], "O73": [-4.02, 0.7, -4.75], "In28": [-0.23, 0.94, -6.55], "O58": [2.88, 3.75, -4.69], "O54": [-2.16, -2.1, -5.95], "O61": [-3.81, -5.5, 0.25], "In22": [-0.15, -2.78, -6.12], "O174": [-1.52, 4.82, 4.7], "In51": [-4.51, 4.92, -1.83], "In24": [-3.05, -5.48, 3.17], "O68": [-3.43, -4.09, 5.07], "O107": [-4.94, 4.67, 3.05]}}, "change of HSE06's formation energy in a cell of twice the area, eV": 0.08}], "to_add_to_HSE06's_formation_energies_eV": {"with O from amorphous In₂O₃ that is in equilibrium with the element In": 2.47}, "agreement_of_the_functionals": {"formation_energies_of_one_sign": "4 of 5"}, "run_times": ["r²SCAN relaxation in our DFT code, 43 runs (250 to 251 atoms): 114 to 2,868 s each on 16 vCPUs (AMD EPYC, AMD EPYC 9755, Intel Xeon, Intel Xeon 6975P-C, Intel Xeon Platinum 8488C).", "search of the defect's forms with the learned potential PET-MAD, 2 runs (251 atoms): 279 to 345 s each on 16 vCPUs (Intel Xeon).", "r²SCAN single point with a search for lower states in our DFT code, 7 runs (250 to 251 atoms): 163 to 545 s each on 32 vCPUs (AMD EPYC, AMD EPYC 9755).", "r²SCAN rough single points on the proposed forms in our DFT code, 7 runs (251 atoms): 150 to 351 s each on 16 vCPUs (AMD EPYC, Intel Xeon).", "r²SCAN relaxation in our DFT code, 2 runs (250 to 251 atoms): 20 to 27 s each on one H100.", "relaxations with a learned potential, and not DFT, 8 runs (251 atoms): 8 to 15 s each on one shared H100.", "HSE06 relaxation in our DFT code (250 atoms): 29 s on one H200.", "HSE06 single point with a search for lower states in our DFT code (250 atoms): 55 s on one H200.", "HSE06 relaxation in our DFT code, 9 runs (251 atoms): 348 to 3,307 s each on 32 vCPUs (AMD EPYC, Intel Xeon).", "HSE06 relaxation in our DFT code, 6 runs (251 to 501 atoms): 54 to 197 s each on one H100.", "HSE06 single point with a search for lower states in our DFT code, 10 runs (251 atoms): 58 to 529 s each on one H100.", "HISS single point with a search for lower states in our DFT code, 5 runs (251 atoms): 78 to 110 s each on one H100.", "HISS single point with a search for lower states in our DFT code (250 atoms): 83 s on one H200.", "TASK single point with a search for lower states in our DFT code, 5 runs (251 atoms): 18 to 24 s each on one H100.", "TASK single point with a search for lower states in our DFT code (250 atoms): 154 s on 32 vCPUs (AMD EPYC).", "HSE06 relaxation in our DFT code (500 atoms): 877 s on 60 vCPUs (Intel Xeon)."]}